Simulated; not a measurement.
{"formula": "NaV3O6(SO4)2", "space_group": "R32", "property": "band gap", "method": {"name": "HSE06, without phonons or spin–orbit coupling, but for the values that name the coupling", "program": "dft", "known_error": "In our tests on 25 oxides of early transition metals to which it gave 2 to 4 eV, HSE06 missed the measured gap, mostly an edge of absorption, by 0.4 eV on average, and was usually too wide."}, "notes": ["HSE06's band edges were sought on its k-mesh, at points where the ground state's bands lie at or near their edges, and where its own levels pointed to a narrower gap. So a place that symmetry doesn't fix is usually taken from those bands, and is only rough.", "Coordinates of k are in the reciprocal axes of the conventional cell."], "values": {"band_gap_eV": 3.47, "gap_type": "indirect", "valence_top_at": "near k = (0.33, 0.33, 0.5)", "conduction_bottom_at": "zone-boundary point k = (0, 0, 1.5)", "least_direct_gap_eV": 3.59, "least_direct_gap_at": "zone-boundary point k = (0, 0.5, 1)", "band_gap_with_spin_orbit_eV": 3.47}, "structure": {"cell": {"a": 6.954, "c": 17.558}, "sites": [["Na", "3a", 0, 0, 0], ["V", "9e", 0.4522, 0, 0.5], ["S", "6c", 0, 0, 0.3038], ["O", "6c", 0, 0, 0.3844], ["O", "18f", 0.0823, 0.5424, 0.8109], ["O", "18f", 0.1, 0.5444, 0.3942]], "relaxed_in": "r²SCAN", "starting_structure": "a calculated one from the Materials Project"}, "ground_state": {"method": "r²SCAN", "program": "dft", "energy_above_hull_meV_per_atom": 43, "band_gap_eV": 2.25, "magnetic_order": "none"}, "notes_on_the_results": {"notes": ["Spin–orbit coupling doesn't change the gap in r²SCAN on this structure, and so is taken not to change HSE06's."]}, "run_times": {"this_property": ["HSE06 single point with band energies (20 atoms, 50 k-points, bands at 3 k-points): 20 s on 16 vCPUs (AMD EPYC).", "r²SCAN+SOC single point with band energies (20 atoms, 50 k-points, with a search for the band edges over many further k-points): 19 s on 16 vCPUs (AMD EPYC).", "Together these used 10 vCPU-minutes.", "Of these, the runs added for a study of the band edges with spin–orbit coupling (methods run: r²SCAN+SOC) used 5.1 vCPU-minutes.", "A calculation may also rest on runs that weren't added for it."]}}